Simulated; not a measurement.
{"formula": "Nb9O21(PO4)", "space_group": "I-4", "property": "point defect", "of": {"defect": "interstitial O"}, "method": {"name": "DD-RSH-CAM supercell at one k-point, with the atoms held where r²SCAN left them after a search in PBEsol, and corrected for its size", "program": "VASP 6.6.1, with our DFT code for the band gap and the permittivities, and pydefect 0.10.1 for the correction"}, "notes": ["Charges from +2 to −2 were calculated, in a supercell of 105 atoms whose images lie 11.5 Å apart. There, at one mean-value k-point, away from Γ, VASP relaxed 13 defect structures with PBEsol, and then, with r²SCAN, the best at each charge that the defect held. A relaxation stops, often at its first step in the second functional, once it is predicted to gain under 4 meV more in the first or 8 meV in the second, and that gain is counted. One that runs out of steps may have up to 50 meV left. The size correction (after Kumagai and Oba) uses a static permittivity taken as 49 to over 200 by axis. In our DFT code's perturbation theory with r²SCAN a polar vibration is imaginary, at 150i cm⁻¹, so the crystal has no static permittivity of its own, and that vibration is taken as real and very soft.", "Each charge's spin was chosen at a k-point that splits degenerate levels, and in PBEsol unless another came close there, so a higher one may be the true one. Only its likeliest places were calculated, so a lower one may have been missed. Only the nearest neighbours are listed, so longer bonds may be left out.", "The remaining notes are on the crystal's structure and ground state.", "The gap in r²SCAN is typically 20 to 30% too narrow, by our tests."], "caution": "Some of these results are doubtful; see the notes after them.", "structure": {"cell": {"a": 15.671, "c": 3.823}, "sites": [["Nb", "2a", 0, 0, 0], ["Nb", "8g", 0.1093, 0.2181, -0.0068], ["Nb", "8g", 0.1131, 0.6709, -0.0036], ["P", "2c", 0, 0.5, 0.25], ["O", "2b", 0, 0, 0.5], ["O", "8g", 0.0106, 0.7198, -0.0097], ["O", "8g", 0.0508, 0.4352, 0.469], ["O", "8g", 0.053, 0.116, -0.0023], ["O", "8g", 0.1128, 0.252, 0.4912], ["O", "8g", 0.1554, 0.3553, -0.0095], ["O", "8g", 0.1753, 0.7799, 0.0175]], "relaxed_in": "r²SCAN", "starting_structure": "a measured one from the Crystallography Open Database"}, "values": {"host_band_gap_eV": 4.79, "stable_charges": [2, 1, 0, -2], "transition_levels": [{"charges": "+2/+1", "above_valence_band_eV": 0.98, "below_conduction_band_eV": 3.8}, {"charges": "+1/0", "above_valence_band_eV": 2.47, "below_conduction_band_eV": 2.32}, {"charges": "0/-2", "above_valence_band_eV": 3.28, "below_conduction_band_eV": 1.51}]}, "ground_state": {"method": "r²SCAN", "program": "our DFT code", "energy_above_hull_meV_per_atom": 0, "magnetic_order": "none"}, "notes_on_the_results": {"notes": ["By its imaginary polar vibration the perfect crystal would distort at 0 K, and these numbers are for the undistorted form.", "VASP then ran DD-RSH-CAM on five of the defect's structures and on the perfect cell, with the atoms held. Those are the states that were stable in r²SCAN or might become so, and the hybrid hasn't tested any other charge. The valence-band top is the perfect cell's highest level, moved by r²SCAN's step from its k-point to the true top, and the gap of 4.8 eV is DD-RSH-CAM's by our DFT code. DD-RSH-CAM's share of exact exchange falls from 100% at short range to 20% at long range, which is the inverse of the crystal's electronic permittivity, and is half way between at 0.4 Å. Where a band edge is made of d levels whose shell isn't full, DD-RSH-CAM's gap can be far too wide: by 1 to 3 eV in the monoxides from MnO to NiO (Liu et al., 2020, J. Phys.: Condens. Matter 32, 015502). In our tests it is 0.7 eV too wide in TiO₂, whose shell is empty, and in LiCoO₂, whose cobalt has no moment, it is 6.5 eV where HSE06 gives 4.2.", "As the Fermi level rises through the gap, the defect's charge goes from +2 to +1, then 0, then −2. (+2/+1) lies 0.98 eV above the valence-band top and 3.80 eV below the conduction-band bottom. (+1/0) lies 2.47 eV above the valence-band top and 2.32 eV below the conduction-band bottom. (0/−2) lies 3.28 eV above the valence-band top and 1.51 eV below the conduction-band bottom. It takes more than one electron at once (negative U), and there the charge −1 lies 0.52 eV higher.", "Counting from the valence-band top, the study from r²SCAN's energies, in HSE06's gap of 3.7 eV, has (+2/+1) at 0.40 eV; (+1/0) at 1.53 eV; (0/−2) at 2.36 eV. That puts (+2/+1) 3.29 eV, (+1/0) 2.15 eV and (0/−2) 1.32 eV below HSE06's conduction-band bottom.", "At a charge of −2, it has 2 Nb at 1.94 to 2.04 Å and 1 O at 2.31 Å. At a charge of 0, it has 1 O at 1.51 Å, and one O atom has moved 0.8 Å away from it. At a charge of +1, with one unpaired electron and 93% of the atoms' spin on two O, it has 1 O at 1.34 Å. At a charge of +2, it has 2 O at 1.43 to 1.53 Å.", "At a charge of +2, DD-RSH-CAM leaves a force of 2.0 eV/Å, net of any in the perfect cell, on an atom, so that state might gain up to some tenths of an eV by relaxing.", "In the study in r²SCAN, the last hole at a charge of +2 is bound hardly more deeply, if at all, than one that traps itself in the perfect crystal, which gains 0.69 eV with its self-interaction avoided. So it may belong or pass to the host, and that charge may not be stable.", "Another form of this crystal is 1 meV per atom lower, so this one may be unstable to a distortion that this supercell can't hold."], "on_the_method": {"known_error": "This sort of defect wasn't checked systematically, but donors' levels deeper than 0.1 eV were 0.4 eV from measured ones on average, and anion vacancies' 0.2 eV."}}, "run_times": {"this_property": ["Our DFT code, r²SCAN DFPT permittivity and Born charges with their ground state (35 atoms, 40 k-points, further k-points of its own for the field's response): 40 s on 16 vCPUs (AMD EPYC).", "Our DFT code, RPA@r²SCAN dielectric matrix at one q-point with its ground state (35 atoms, 3 k-points, 1,958 empty bands, 150 eV screening cutoff): 3.3 min on 16 vCPUs (AMD EPYC).", "Our DFT code, DD-RSH-CAM single point (35 atoms, 24 k-points): 4.0 min on 16 vCPUs (AMD EPYC).", "Our DFT code, DD-RSH-CAM's screened stand-in single point with band energies (35 atoms, 24 k-points, bands at 4 k-points): 6.6 min on 16 vCPUs (AMD EPYC).", "Our DFT code, r²SCAN single point (35 atoms, 24 k-points): 21 s on 4 vCPUs (AMD EPYC).", "Our DFT code, HSE06 single point with band energies (35 atoms, 24 k-points, bands at 4 k-points): 5.2 min on 16 vCPUs (AMD EPYC).", "Our DFT code, r²SCAN single point with band energies (35 atoms, 40 k-points, bands at 4 k-points): 15 s on 16 vCPUs (AMD EPYC).", "Our DFT code, r²SCAN DFPT Γ-point phonons, permittivity and Born charges with their ground state (35 atoms, 40 k-points, further k-points of its own for the field's response): 3.6 min on 16 vCPUs (AMD EPYC).", "pydefect, finite-size charge corrections, 17 runs: 3 to 5 s each on 4 vCPUs (AMD EPYC), summing to 57 s.", "Its runs, timed or not, include those on the perfect crystal, and the semilocal search for the defect's structures."]}}